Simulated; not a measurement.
{"film": "amorphous Ga–Zn oxide (Ga:Zn = 1:2)", "defect": "one H in an oxygen vacancy", "method": "Plane-wave PAW DFT in VASP 6.6.1, with the potentials In_d, Ga_d_GW, Zn, O and H, at 450 eV, in a periodic amorphous cell of about 72 metal atoms, made self-consistent at the one k-point (¼, ¼, ¼). Each run begins with a rough one in PBEsol, which in a charged cell gives a BRMIX warning, as it starts from neutral atoms. Every run is a single point at a structure that r²SCAN relaxed in our DFT code, in a cell that a learned potential had quenched. A defect's structure is a minimum from a search about one site. It needn't be the lowest there, nor its charge the stable one. The cell has one defect for about 100 O, and a uniform background cancels any charge. Its O are matched to the perfect film's by the least movement, which also names any vacant site, and a distance from the defect is from the nearest of that site and its H. r²SCAN and LAK are meta-GGAs, and HSE06 is a screened hybrid. A shift is a core electron's binding energy, as XPS sees it, less its element's mean in the perfect cell. An initial-state shift has no hole, and is that of the depth of r²SCAN's 1s level, for the metals too. A shift with the hole comes from the cost in total energy of taking an electron from one atom's O 1s, In 3d, Ga 2p or Zn 2p shell and out of the cell, while the valence electrons relax, without spin, and the atoms and the other core electrons are held. That cost less the 1s level's depth is set against its mean over eight O, or two atoms of that metal, drawn at random from the perfect cell, and the difference is added to the initial-state shift. A defect's cell is aligned with the perfect one on the levels of the half of the atoms that lie furthest from the defect. The atoms described are any hydroxyl's O, the nearest metal to any H on metal and, where electrons are trapped, the nearby metal or pair of metals whose spheres gain most s electrons in r²SCAN. Beside an H, those must also match the metals that hold the electrons in our DFT code. If that leaves no O or no metal, the most changed one is added, which is that within 4 Å whose 1s level the defect moves most, up or down. In, Ga and Zn count as bonded to O within 2.65, 2.35 and 2.5 Å, and to H within 2.45, 2.2 and 2.25, and H to O within 1.3.", "film's_making": "The film is modelled by 7 cubic, periodic and stoichiometric cells of 156 atoms, with no surface and no hydrogen of their own. A learned potential cooled each from a melt, at 30 K/ps from 1,900 to 700 K, at no pressure. Most compositions were cooled more slowly, but those like this one then tend to crystallise. 1 more of this film's cells was dropped for beginning to crystallise. r²SCAN relaxed the cells to zero pressure, though a cube keeps a shear stress of about 1 GPa, and aged them: it put a vacancy (neutral, and +2) or a proton at each O, or a hydride beside each metal atom, relaxed, undid that and relaxed again, and kept any form that was over 0.04 eV lower with no O–O or metal–metal bond. A wider search can still find lower ones. A sputtered or ALD film isn't made so, and its structure may differ.", "known_errors": "An initial-state shift can have the wrong sign beside a defect: in our first 450 or so defects, r²SCAN's hole added 0.4 to 1.0 eV at a hydroxyl, and took 0.3 to 1.0 eV from a metal with trapped electrons, 0.2 ± 0.1 from a hydride's metal and 0.1 ± 0.2 from an O beside a vacancy. Beside a charged defect that was alone, with no free carriers, the shifts would be roughly 0.2 eV higher for each positive charge and lower for each negative one, which can be 100% of them, and that isn't added. The few drawn atoms leave the zero of the shifts with a hole unsure by about 0.04 eV, or 8% of a shift of 0.5 eV. In five defects' cells, a cutoff of 600 eV or four k-points moved r²SCAN's shifts by at most 0.01 eV, or 2% of their mean size. Between gases, such shifts were within about 5% of those of PySCF with all electrons, though each metal had only two or three gases. No larger cell was tried, and no second code has repeated a film.", "lab_check": "Against hydroxyls' measured O 1s shifts in eight crystalline hydroxides and oxyhydroxides, r²SCAN's were 14% (0.16 eV) off on average, mostly too small, which passes our bar of 25%. LAK's and HSE06's were 12% off. In amorphous InGaZnO₄, ZnGa₂O₄ and ZnAl₂O₄, seven separations of O 1s from a metal's line, less the same in that metal's own oxide, were 92% (0.23 eV) off in r²SCAN, which misses that bar, though the sources themselves scatter by 0.1 to 0.3 eV. The shifts of metal–metal bonds in GaSe and InSe had the right sign and were 33% too small, but are too few for a test. No shift at a vacancy or a hydride was checked.", "series": "XPS shifts: single H atoms in oxygen vacancies in amorphous Ga–Zn oxide (Ga:Zn = 1:2)", "cell": {"name": "cell 7, site 140", "atoms_with_no_defect": "Ga24 Zn48 O84", "side_Å": 12.62, "film's_density_g/cm³": 5.14}, "charge": "−1", "hydrogen_is": "H on metal", "metals_about_the_vacant_site_in_the_perfect_film": "GaZn2", "atoms_within_4_Å_of_the_defect_or_described_below,_by_their_numbers_in_this_cell,_xyz_in_Å": "the vacant site: 2.70 2.45 -1.68; H 155: 0.00 0.00 0.00; Zn 71: 1.81 1.36 -1.79; Ga 9: -1.07 1.29 0.10; Zn 63: 2.74 2.94 -3.31; Zn 25: 1.10 -0.77 1.09; Ga 13: 2.58 3.63 0.09; O 112: 1.56 2.10 0.10; O 82: -1.18 1.67 1.87; O 113: -2.78 0.56 -0.05; O 132: 4.37 4.20 -0.16; O 150: 1.82 5.09 -0.68; O 126: -1.73 -1.34 -2.02; O 154: 4.83 1.27 0.04; O 140: 1.69 -2.45 0.25; O 145: 2.55 -0.57 -1.83; Ga 4: 5.56 2.84 -0.56; O 143: 0.16 0.82 -3.00; O 105: -1.21 2.82 -0.90; Zn 62: 4.31 -0.27 -0.94; Zn 24: 0.60 2.63 1.85; O 86: 1.87 4.30 -4.33; Ga 2: -0.39 -0.96 -3.19; O 89: 0.77 -1.29 3.00; O 115: 2.85 -0.13 1.81; O 101: 4.28 2.51 -4.71; O 134: 6.08 2.70 -2.31; Ga 14: 5.44 1.60 -3.62; O 131: -2.41 -1.15 2.27; Ga 15: 2.08 -2.39 -1.54; O 92: 4.96 -0.03 -2.87; Ga 1: -3.15 -0.24 -1.66; Zn 28: 3.82 1.52 1.68; Zn 65: -1.22 -3.12 -1.60; O 95: 0.66 -2.46 -2.73; Zn 27: -1.26 2.26 -2.74; O 79: 3.14 3.34 1.97; Ga 0: -3.35 0.30 1.76; O 87: -1.12 -3.65 0.18; Zn 29: 3.32 -0.79 -3.71; Zn 59: 0.53 -3.71 1.18; Zn 38: -1.08 -1.16 3.63; Zn 45: 1.82 0.23 3.54", "about_this_form": ["A wider search in r²SCAN has since found a lower form at this site and charge.", "Its H is bonded as at charge +1, and metals nearby trap the two further electrons. Except in Ga-rich films with no In, such forms nearly always lie over their site's form at +1 in HSE06, even with the Fermi level at the conduction edge."], "atoms": [{"line": "O 1s of atom 79", "is": "the most changed O within 4 Å", "neighbours_(and_how_many_O_each_metal_has)": "Zn at 1.97 Å (4 O), Ga at 1.99 Å (4 O), Zn at 2.02 Å (4 O), Zn at 2.03 Å (4 O)", "from_the_defect_Å": 3.78, "in_the_perfect_film": "Ga at 1.81 Å (4 O), Zn at 1.92 Å (4 O), Zn at 1.93 Å (4 O)", "moved_from_there_Å": 1.18, "initial-state_shift_in_r²SCAN_eV": 0.04, "of_which_the_change_from_the_perfect_film_eV": 0.34, "shift_with_the_hole_eV": {"r²SCAN": -0.06, "LAK": -0.05, "HSE06": -0.07}}, {"line": "Ga 2p of atom 9", "is": "the nearest metal to an H on metal", "neighbours": "O at 1.82, 1.84 and 1.86 Å; H at 1.68 Å; nearest metal Zn at 2.77 Å", "from_the_defect_Å": 1.68, "in_the_perfect_film": "O at 1.82, 1.82, 1.85 and 1.86 Å; nearest metal Zn at 2.89 Å", "moved_from_there_Å": 0.1, "initial-state_shift_in_r²SCAN_eV": 0.29, "of_which_the_change_from_the_perfect_film_eV": 0.77, "shift_with_the_hole_eV": {"r²SCAN": 0.06, "LAK": 0.08, "HSE06": 0.05}}, {"line": "Zn 2p of atom 63", "is": "a metal with a share of the trapped electrons", "neighbours": "O at 1.90 and 2.13 Å; nearest metal Zn at 2.38 Å", "from_the_defect_Å": 1.71, "in_the_perfect_film": "O at 1.84, 1.86 and 2.01 Å; nearest metal Ga at 3.08 Å", "moved_from_there_Å": 0.3, "s_electrons_gained_in_r²SCAN": 0.14, "initial-state_shift_in_r²SCAN_eV": 0.73, "of_which_the_change_from_the_perfect_film_eV": 0.14, "shift_with_the_hole_eV": {"r²SCAN": 0.05, "LAK": 0.02, "HSE06": -0.03}}, {"line": "Zn 2p of atom 71", "is": "a metal with a share of the trapped electrons", "neighbours": "O at 2.05, 2.07 and 2.12 Å; nearest metal Zn at 2.38 Å", "from_the_defect_Å": 1.41, "in_the_perfect_film": "O at 1.93, 1.94, 2.01 and 2.02 Å; nearest metal Zn at 3.10 Å", "moved_from_there_Å": 0.58, "s_electrons_gained_in_r²SCAN": 0.08, "initial-state_shift_in_r²SCAN_eV": 0.52, "of_which_the_change_from_the_perfect_film_eV": 0.64, "shift_with_the_hole_eV": {"r²SCAN": -0.07, "LAK": -0.09, "HSE06": -0.15}}], "other_atoms_within_4_Å": {"columns": "the atom (and its neighbours), its distance from the defect in Å, its initial-state shift in r²SCAN, and the change in that from the perfect film, in eV", "rows": ["Zn 25 (3 O and 1 H, was 4 O) 1.73 0.78 0.87", "Ga 13 (4 O) 2.12 0.19 0.50", "O 112 (GaZn2) 2.14 -0.24 -0.04", "O 82 (GaZn2) 2.77 -0.39 0.13", "O 113 (Ga3) 2.83 0.14 -0.01", "O 132 (Ga2Zn) 2.85 0.06 0.06", "O 150 (Ga2Zn) 2.95 -0.21 -0.07", "O 126 (Ga2Zn) 2.98 0.07 0.11", "O 154 (GaZn2) 2.98 -0.19 0.03", "O 140 (GaZn2) 2.98 0.14 0.17", "O 145 (GaZn3) 3.03 0.18 0.01", "Ga 4 (4 O) 3.09 -0.15 0.05", "O 143 (GaZn3) 3.12 0.37 -0.02", "O 105 (GaZn2) 3.20 -0.12 0.02", "Zn 62 (4 O) 3.24 0.24 -0.05", "Zn 24 (4 O) 3.27 -0.13 0.28", "O 86 (GaZn2) 3.34 -0.39 -0.08", "Ga 2 (4 O) 3.35 0.33 0.04", "O 89 (GaZn3) 3.36 -0.35 0.01", "O 115 (Zn4) 3.39 -0.19 0.24", "O 101 (GaZn3) 3.42 0.42 -0.25", "O 134 (Ga2Zn) 3.45 0.37 0.05", "Ga 14 (4 O) 3.47 0.44 0.04", "O 131 (GaZn2) 3.51 -0.42 0.02", "Ga 15 (4 O) 3.52 0.20 0.03", "O 92 (GaZn3) 3.56 0.33 0.08", "Ga 1 (4 O) 3.57 0.03 0.04", "Zn 28 (4 O) 3.65 -0.03 0.16", "Zn 65 (4 O) 3.71 0.10 0.07", "O 95 (Ga2Zn2) 3.74 0.41 0.08", "Zn 27 (4 O) 3.77 0.04 0.01", "Ga 0 (4 O) 3.79 -0.20 0.07", "O 87 (GaZn2) 3.82 -0.23 -0.10", "Zn 29 (4 O) 3.88 0.56 0.09", "Zn 59 (4 O) 3.92 -0.26 -0.10", "Zn 38 (4 O) 3.96 -0.74 0.04", "Zn 45 (4 O) 3.99 -0.13 0.07"]}, "initial-state_shifts_in_r²SCAN_of_the_cell's_83_O": {"mean_change_from_the_perfect_film_of_the_21_within_4_Å_eV": 0.04, "greatest_eV": {"here": 1.17, "at_the_same_sites_in_the_perfect_film": 1.23}, "number_over_+0.8_eV": {"here": 1, "at_the_same_sites_in_the_perfect_film": 1}}, "rough_addition_to_the_shifts_beside_the_defect_if_it_were_alone,_with_no_background_or_free_carriers,_as_a_point_charge_in_the_film's_calculated_static_permittivity_eV": -0.26, "mean_seconds_for_one_hole_on_16_vCPUs,_with_the_last_two_starting_from_r²SCAN's_orbitals": {"the start in PBEsol": 244, "r²SCAN": 295, "LAK": 302, "HSE06": 2644}, "run_times": ["r²SCAN ground state, with core levels and field gradients, in VASP, 2 runs (156 atoms): 470 to 505 s each on 16 vCPUs (AMD EPYC).", "single points with a core hole in r²SCAN, then LAK, then HSE06, in VASP, 4 runs (156 atoms): 3,124 to 4,155 s each on 16 vCPUs (AMD EPYC, Intel Xeon).", "LAK ground state, with core levels and field gradients, in VASP (156 atoms): 401 s on 16 vCPUs (Intel Xeon).", "HSE06 ground state, with core levels and field gradients, in VASP (156 atoms): 2,893 s on 16 vCPUs (AMD EPYC)."]}